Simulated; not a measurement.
{"formula": "RbCoZrSe3", "space_group": "P2_1/m", "property": "refractive index and optical absorption", "method": {"name": "r²SCAN+rVV10 by independent particles, moved to HSE06's gap, without excitons, local fields, phonons or spin–orbit coupling", "program": "dft", "known_error": "We have no test on magnets, and in our tests on 54 other crystals with direct gaps over 1.2 eV, it missed the refractive index measured below the gap by 3% on average."}, "notes": ["In a magnet one shift for all transitions is crude, and those within an ion's own shell, which colour many such crystals, are missing.", "HSE06 can open a false gap in a magnetic chalcogenide, pnictide or intermetallic compound of V, Cr, Fe, Co or Ni that is really a metal, or make a real gap far too wide: in one of our tests three times the measured one.", "The onsets share the error of HSE06's gap. In our tests on 44 magnetic insulators of 3d metals, HSE06 missed the measured gap, mostly an edge of absorption, by 0.7 eV on average, and was usually too wide.", "Coordinates of k are in the reciprocal axes of the conventional cell.", "The remaining notes are on the crystal's structure and ground state.", "r²SCAN's large moments can open a gap in a chalcogenide or pnictide of Fe, Co or Ni that is really a metal, as FeSe is, though a real gap may also be over twice as wide.", "r²SCAN+rVV10 can choose the wrong magnetic order, or give one to a crystal that really has none."], "caution": "The crystal's structure or ground state is in some doubt; see the notes after the results.", "values": {"refractive_index_at_long_wavelengths": 2.85, "electronic_permittivity": 8.1, "refractive_index_at_589_nm": 3.14, "refractive_index_at_589_nm_by_polarisation": {"at 26° from a": 2.66, "along b": 3.15, "at 50° from c": 3.59}, "birefringence_at_long_wavelengths": 0.689, "birefringence_at_589_nm": 0.933, "abbe_number": null, "onset_of_direct_absorption_at_1_per_μm_eV": 1.14, "onset_above_band_gap_eV": 0.16, "onset_of_direct_absorption_at_10_per_μm_eV": 1.76, "direct_absorption_at_589_nm_per_μm": 10, "efficiency_of_an_ideal_solar_cell_0.5_μm_thick_by_direct_absorption_percent": 26.5}, "structure": {"cell": {"a": 9.029, "b": 3.844, "c": 9.703, "beta": 113.46}, "sites": [["Rb", "2e", 0.2312, 0.25, 0.2531], ["Co", "2e", 0.0812, 0.25, 0.6057], ["Zr", "2e", 0.692, 0.25, 0.164], ["Se", "2e", 0.1131, 0.25, 0.8643], ["Se", "2e", 0.5292, 0.25, 0.8531], ["Se", "2e", 0.7865, 0.25, 0.4587]], "relaxed_in": "r²SCAN+rVV10", "starting_structure": "a calculated one from the Alexandria database"}, "ground_state": {"method": "r²SCAN+rVV10", "program": "dft", "energy_above_hull_meV_per_atom": 0, "magnetic_order": "antiferromagnetic"}, "notes_on_the_results": {"notes": ["Every transition is moved up by 0.48 eV, which makes the least direct gap 1.13 eV, as in HSE06. The band gap in HSE06 is 0.97 eV, and without phonons nothing is absorbed between the two.", "The transition across r²SCAN+rVV10's least direct gap, at the zone-boundary point k = (0, 0, 0.5), is weak: its Kane energy 2|p|²/m is 0.13 eV, as a mean over polarisations. The first transition at that point whose mean Kane energy is 1 eV or more lies 1.50 eV higher.", "Some polarisation reaches 1 per μm at 1.13 eV, and at 1.78 eV all of them do, a spread of 0.64 eV. The first polarisation lies at 55° from c and the last at 33° from c, 87° apart.", "Up to 8 eV, the mean ε₂, smoothed by 0.1 eV, has peaks of 3.9 at 1.8 eV, 6.8 at 2.5 eV, 6.8 at 3.0 eV and 7.0 at 5.9 eV.", "Light of 589 nm lies above the direct gap, so the index there is the real part of a complex one, which we haven't tested and which can change fast with the wavelength. The mean index doesn't rise from 656 nm to 486, where it is 2.95 and 2.84, so it has no Abbe number.", "Sunlight (AM1.5G) offers 49.8 mA/cm² above the band gap of 0.97 eV, of which a film 500 nm thick on a mirror, with no reflection at its front, absorbs 42.4 by direct transitions. With only the radiative loss of a perfect absorber with that gap, a film's efficiency would be 26.5%.", "The remaining notes are on the crystal's structure and ground state.", "Against the structure on which the magnetic orders were first compared, the lowest one's relaxation strains the crystal by up to 1.1% and shifts atoms by up to 0.13 Å."]}, "run_times": {"this_property": ["HSE06 single point with band energies, 2 runs (12 atoms, 30 k-points, bands at 6 k-points, spin-polarised): 92 s each on 16 vCPUs (Intel Xeon).", "PBEsol+U single point, 2 runs (12 atoms, 12 k-points, spin-polarised): 17 to 18 s each on 4 vCPUs (Intel Xeon).", "PBEsol+U search for the lowest filling of the orbitals (12 atoms, 12 k-points, spin-polarised, light settings): 1.8 min on 4 vCPUs (Intel Xeon).", "r²SCAN+rVV10 single point with independent-particle optics (12 atoms, 128 k-points, 32-point k-mesh for the optics, 163 bands, k·p interpolation between the k-points, spin-polarised): 2.0 min on 16 vCPUs (Intel Xeon).", "r²SCAN+rVV10 single point with independent-particle optics (12 atoms, 128 k-points, 1 k-point for the optics, 39 empty bands, spin-polarised): 2.0 min on 16 vCPUs (Intel Xeon).", "Together these used 2.1 vCPU-hours."]}}